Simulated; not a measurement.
{"formula": "YScV2O8", "space_group": "I-4m2", "property": "lattice thermal conductivity", "of": {"temperature_K": 600}, "method": {"name": "the phonons' Boltzmann equation with three-phonon, four-phonon and isotope scattering, and wave-like tunnelling between branches, on forces from r²SCAN", "program": "The DFT code, phono3py 4.13 and FourPhonon 1.3, with our own scripts for the force constants", "known_error": "In our tests near 300 K, some in PBEsol, crystals that were too anharmonic for this method or had imaginary modes came out at 0.3 to 4 times the measured value."}, "notes": ["Y and Sc are ordered here on sites with like surroundings, over which a real sample may mix them at random. The conductivity is the ordered model's. Scattering by disorder is left out, so the disordered alloy's may be several times lower, above all where it mixes unlike masses.", "An element's sites are numbered in the order in which the structure lists them.", "Wavevectors q are in the reciprocal axes of the conventional cell.", "The remaining notes are on the crystal's structure and ground state.", "In our tests on thirteen oxides of pentavalent V, the gap in r²SCAN was from 13% narrower than the measured one to 30% wider, and more often wider."], "caution": "Some of these results are doubtful; see the notes after them.", "values": {"conductivity_W_per_m_K": null}, "structure": {"cell": {"a": 6.968, "c": 6.186}, "sites": [["Y", "2a", 0, 0, 0], ["Sc", "2c", 0, 0.5, 0.25], ["V", "2b", 0, 0, 0.5], ["V", "2d", 0, 0.5, 0.75], ["O", "8i", 0.1923, 0, 0.6717], ["O", "8i", 0.3169, 0, 0.0685]], "relaxed_in": "r²SCAN", "starting_structure": "a calculated one, made by putting other elements into a structure from the Materials Project or the Crystallography Open Database and relaxing it with the learned potential PET-OMat"}, "ground_state": {"method": "r²SCAN", "program": "dft", "energy_above_hull_meV_per_atom": 17, "magnetic_order": "none"}, "notes_on_the_results": {"notes": ["The conductivity isn't settled, since at 600 K the calculated widths of its phonons are on average 10.7% of their frequencies, and we trust this perturbation theory only up to 8%. The fitted force constants give no imaginary phonon.", "The solution itself came to 1.87 W/(m K), as a mean over directions. That and the figures below may be far off, and count as no values. In our tests, crystals that were too anharmonic mostly came out at 0.4 to 0.9 times their measured conductivities, but CuI at 4 times. The force constants were fitted to the forces in 118 randomly displaced supercells, with Born charges found by perturbation theory with r²SCAN.", "By direction, the solution came to 1.72 W/(m K) in the plane of a and b, and 2.19 along c.", "The heat capacity is 3.00 MJ/(m³ K). In displacements as large as classical thermal motion's, the cubic forces are 19% of the harmonic ones. The strongest bonds set that figure, which says little of a loosely held atom. Over all the modes, most of which carry little heat, the phonons' widths are on average 10.7% of their frequencies. Four-phonon collisions make 25% of the scattering of those that carry the heat.", "Half of the heat is carried by phonons below 97 cm⁻¹, and nine tenths below 406, in a spectrum that reaches 978 and whose widest gap runs from 526 to 779. Half is carried by free paths of over 1.6 nm, in modes that hold 2.0% of the heat capacity. Half is carried by phonons that are faster than 2.9 km/s, and half by those that live longer than 0.51 ps. These medians follow whichever modes still carry the heat, so more scattering can raise them.", "By frequency, in steps of 100 cm⁻¹ from zero, the shares of the heat are 51, 23, 8, 8, 1, 0, 0, 0 and 6%, with 2% above 900. By branch, counted from the lowest at each wavevector, the first 6 carry 24, 16, 15, 3, 2 and 4%, and the other 30 together 35%.", "These are the 8 modes with the largest shares of the heat on this mesh of 686 wavevectors, each with its number of equivalent wavevectors, its frequency, speed and lifetime, and their joint share: branch 1 at q = (1/7, 0, 0), ×4, 17 cm⁻¹, 2.4 km/s, 32 ps, 5.1%; branch 3 at q = (1/7, 0, 0), ×4, 54 cm⁻¹, 7.5 km/s, 2.5 ps, 3.9%; branch 2 at q = (1/7, 0, 1/7), ×8, 49 cm⁻¹, 4.7 km/s, 2.4 ps, 2.8%; branch 3 at q = (1/7, 1/7, 0), ×4, 65 cm⁻¹, 6.4 km/s, 2.5 ps, 2.5%; branch 3 at q = (1/7, 0, 1/7), ×8, 79 cm⁻¹, 7.4 km/s, 0.83 ps, 2.4%; branch 3 at q = (0, 0, 1/7), ×2, 68 cm⁻¹, 8.6 km/s, 1.6 ps, 2.0%; branch 1 at q = (2/7, 1/7, 1/7), ×16, 60 cm⁻¹, 4.3 km/s, 1.4 ps, 2.0%; branch 2 at q = (1/7, 0, 0), ×4, 23 cm⁻¹, 3.4 km/s, 5.0 ps, 1.6%. The modes nearest Γ also stand for the longer waves that the mesh misses, so their shares, and those of the lowest frequencies, depend on the mesh. The four-phonon rates are sampled at random, so the lifetime and share of a mode that is scattered mostly that way can be far off.", "It would be 22% higher without four-phonon scattering, the same with one isotope of each element, and the same by relaxation times, which treat every collision as resisting the flow. Tunnelling between modes gives 47% of it, or 0.87 W/(m K), which is left out of the shares of the heat above. Our own correction for the longest sound waves, which phono3py's mesh samples poorly, gives 6% of the conductivity. In grains of 100 nm, whose walls scatter every phonon, it is 1.80 W/(m K), or 96% as much. That includes 0.87 W/(m K) of tunnelling, which was calculated again with the walls' scattering added to the modes' widths. Of the heat in those grains, tunnelling aside, half is carried below 111 cm⁻¹ and nine tenths below 462, and the lowest three branches carry 52%. With tunnelling, the conductivity within such a grain is 1.63 W/(m K) along a, 1.63 along b and 2.15 along c. Tunnelling isn't calculated again for the mean values without four-phonon scattering and with one isotope of each element, but is held at 0.87 W/(m K).", "By the fitted force constants, the lowest optical mode at Γ is 88 cm⁻¹, moving the atoms mostly perpendicular to c, with 100% of its kinetic energy on O (68% on O2 and 32% on O1); and the lowest mode of the waves that double the cell, at the zone-boundary point q = (0, 0, 1), is 70 cm⁻¹, moving the atoms mostly perpendicular to c, with 31% of its kinetic energy on V (18% on V2 and 13% on V1), 31% on O (19% on O2 and 12% on O1), 25% on Y and 13% on Sc. A mode can be low because its atoms are heavy, so these shares needn't show which atom is held most loosely.", "At 600 K its phonons are strongly damped. Heat then also shifts their frequencies, which is left out, and can change the value by a third or more.", "A separate calculation of its harmonic spectrum, by frozen waves, found no imaginary mode at its own wavevectors."]}, "run_times": {"this_property": ["Drawing of randomly displaced supercells: 2 s on 4 vCPUs (AMD EPYC).", "r²SCAN single point, 62 runs: from 10 s (36 atoms, 2×2×2 k-mesh) to 1.7 min (48 atoms, 2×2×2 k-mesh) on 4 vCPUs, summing to 26 min.", "r²SCAN single point, 60 runs: from 6 s (48 atoms, 12 k-points) to 26 s (60 atoms, 2×2×2 k-mesh) on 16 vCPUs, summing to 10 min.", "r²SCAN DFPT permittivity and Born charges with their ground state (12 atoms, 4×4×4 k-mesh, further k-points of its own for the field's response): 16 s on 4 vCPUs (Intel Xeon 6975P-C).", "phono3py and FourPhonon, phonon Boltzmann transport with three-phonon scattering and randomly sampled four-phonon processes, after a fit of force constants to given forces (12 atoms, 686 three-phonon q-points): 2.8 min on 16 vCPUs (AMD EPYC).", "Together these used 5.3 vCPU-hours."]}}